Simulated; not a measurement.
{"formula": "CaCo2(PO4)2", "space_group": "C2/c", "property": "refractive index and optical absorption", "method": {"name": "r²SCAN+U by independent particles, moved to HSE06's gap, without excitons, local fields, phonons or spin–orbit coupling", "program": "dft", "known_error": "We have no test on magnets, and in our tests on 54 other crystals with direct gaps over 1.2 eV, it missed the refractive index measured below the gap by 3% on average."}, "notes": ["In a magnet one shift for all transitions is crude, and those within an ion's own shell, which colour many such crystals, are missing.", "The onsets share the error of HSE06's gap. In our tests on 44 magnetic insulators of 3d metals, HSE06 missed the measured gap, mostly an edge of absorption, by 0.7 eV on average, and was usually too wide.", "Coordinates of k are in the reciprocal axes of the conventional cell.", "The remaining notes are on the crystal's structure and ground state.", "In our tests on oxides, the gap in r²SCAN with a U missed measured ones by 0.5 eV on average, and was about as often too wide as too narrow.", "r²SCAN+U can choose the wrong magnetic order, or give one to a crystal that really has none."], "caution": "Some of these results are doubtful; see the notes after them.", "values": {"refractive_index_at_long_wavelengths": 1.69, "electronic_permittivity": 2.86, "refractive_index_at_589_nm": 1.71, "refractive_index_at_589_nm_by_polarisation": {"nearly perpendicular to the bc plane": 1.7, "along b": 1.71, "at 5° from c": 1.72}, "birefringence_at_long_wavelengths": 0.017, "birefringence_at_589_nm": 0.019, "abbe_number": 56, "onset_of_direct_absorption_at_1_per_μm_eV": 5.19, "onset_above_band_gap_eV": 0.76, "onset_of_direct_absorption_at_10_per_μm_eV": 6.1, "direct_absorption_at_589_nm_per_μm": 0, "efficiency_of_an_ideal_solar_cell_0.5_μm_thick_by_direct_absorption_percent": 0.0}, "structure": {"cell": {"a": 16.36, "b": 5.072, "c": 17.438, "beta": 119.32}, "sites": [["Ca", "8f", 0.1657, 0.1614, 0.1493], ["Co", "4c", 0.25, 0.25, 0], ["Co", "4e", 0, 0.0504, 0.25], ["Co", "8f", 0.0923, 0.1993, 0.4615], ["P", "8f", 0.0169, 0.2948, 0.6084], ["P", "8f", 0.2127, 0.2198, 0.3689], ["O", "8f", 0.0281, 0.403, 0.116], ["O", "8f", 0.0623, 0.1544, 0.6982], ["O", "8f", 0.0878, 0.2207, 0.9471], ["O", "8f", 0.0715, 0.1854, 0.564], ["O", "8f", 0.1104, 0.2286, 0.3512], ["O", "8f", 0.2217, 0.309, 0.2902], ["O", "8f", 0.229, 0.0869, 0.5537], ["O", "8f", 0.2467, 0.4413, 0.1012]], "relaxed_in": "r²SCAN+U (U = 2.3 eV on Co)", "starting_structure": "a calculated one from the Materials Project"}, "ground_state": {"method": "r²SCAN+U", "program": "dft", "energy_above_hull_meV_per_atom": 6, "magnetic_order": "ferrimagnetic", "kind_of_order_is_decided_in_this_method": false}, "notes_on_the_results": {"notes": ["Every transition is moved up by 1.12 eV, which makes the least direct gap 4.55 eV, as in HSE06. The band gap in HSE06 is 4.42 eV, and without a phonon or the flip of a spin nothing is absorbed between the two.", "The transition across r²SCAN+U's least direct gap, at the zone-boundary point k = (0.5, 0.5, 0), is forbidden or nearly so: its Kane energy 2|p|²/m is under 0.01 eV. No transition at that point up to 3.0 eV higher has a mean Kane energy of 1 eV.", "Direct absorption that is under 1 per μm, but can still matter in a thick piece, begins at the least direct gap of 4.55 eV.", "Some polarisation reaches 1 per μm at 4.82 eV, but from 4.83 to 5.15 eV none does, and only at 5.27 eV do they all. The first polarisation lies at 24° from c and the last along b, 90° apart. In between, the strongest absorption falls back to 0.36 per μm, at 4.94 eV.", "Up to 12 eV, the mean ε₂, smoothed by 0.1 eV, has a peak of 0.95 at 7.3 eV.", "A weaker band lies below the main absorption, and the onset at 1 per μm may be either's.", "The remaining notes are on the crystal's structure and ground state.", "The crystal's relaxation moved far from the starting structure.", "The crystal lies 6 meV per atom above another structure of this formula, one built by analogy with a form of CaZn₂P₂O₈, in space group P-1.", "The magnetic order is undecided, since the lowest states are too close to rank with confidence.", "The gap depends on the order: in r²SCAN+U and on the same k-points, another state, with opposed spins and no net moment, has a gap that is 0.10 eV wider."]}, "run_times": {"this_property": ["HSE06 single point with band energies (52 atoms, 15 k-points, bands at 5 k-points, spin-polarised): 2.2 min on 32 vCPUs (AMD EPYC).", "r²SCAN+U single point with independent-particle optics (52 atoms, 100 k-points, 412 bands, k·p interpolation between the k-points, spin-polarised): 5.0 min on 16 vCPUs (AMD EPYC).", "r²SCAN+U single point with independent-particle optics (52 atoms, 100 k-points, 1 k-point for the optics, 137 empty bands, spin-polarised): 8.9 min on 16 vCPUs (AMD EPYC).", "Together these used 4.9 vCPU-hours."]}}